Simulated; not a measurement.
{"material": "amorphous Sb₁₄Si₁₀Te₆₁Se₁₅", "family": "infrared chalcogenide glasses", "design": {"base": "Te", "second": "Si", "second_percent": 10, "third": "Sb", "third_percent": 14, "fourth": "Se", "fourth_percent": 15}, "nominal_atomic_percent": {"Sb": 14.0, "Se": 15.0, "Si": 10.0, "Te": 61.0}, "method": "One cell of this glass, which learned potentials quenched from the melt and DFT then relaxed. One cell's values scatter about the glass's. The melts were cooled under a load, which was chosen to bring six trial glasses near their measured densities. So fast a quench leaves more disorder than a real glass has, and the composition may really crystallise or unmix. VASP then calculated the cells in r²SCAN+rVV10 at one k-point, without spin. A cell counts as relaxed if no force is over 0.15 eV/Å. A learned potential proposes how the ions follow a strain or a field, and directions in which it slides are pinned. That can leave one cell's modulus a fifth too high. The moduli are Voigt's averages, an upper bound. Neighbours are counted within 0.4 Å of the sum of their covalent radii but not across four-membered rings, and their means are over the atoms. The mean bond length averages each kind of bond's median. The formation energy is from the elements' crystals and molecules, whose runs had their own cutoff and k-meshes, with no correction. The electrons' responses are plain r²SCAN's. The spectrum is of independent electrons on a finer mesh, with the empty bands raised by HSE06's shift. Tauc's line is fitted where α is 100,000 to 400,000 per cm. The index is at 1550 nm, from that spectrum alone. The index leaves out the defects' absorption, below the Tauc gap or under 0.25 eV in r²SCAN. A nearly gapless cell's index can be a fifth from the others'.", "check_against_measurements": {"summary": "Against measurements on chalcogenide films and glasses, this method's mean error, and its root-mean-square error in a change, were: density 3% low and 4% (32 cases, and 1 with no value); Young's modulus 14% low and 20% (32 cases); index 7% high and 11% (18 cases); dielectric constant κ 4% high and 24% (8 cases, and 2 with no value); Tauc gap 22% low and 29% (27 cases). Over amorphous materials of all sorts, they were 1% high and 2% for 50 bond lengths, and 1% high and 13% for 53 coordination numbers. Between like materials the Tauc gap did no better than predicting no change. There were too few cases to judge dielectric constant κ. No formation energy or thermal conductivity was compared.", "properties": {"density": {"bar": "met", "least_change_taken_as_resolved": "10%"}, "Young's modulus": {"bar": "missed, with an error in a change of 20%, against a bar of 13% and 44% for predicting no change", "least_change_taken_as_resolved": "22%"}, "refractive index": {"bar": "missed, with an error in a change of 11%, against a bar of 3.5% and 22% for predicting no change", "least_change_taken_as_resolved": "13%"}, "mean bond length": {"bar": "missed, with an error in a change of 2.7% among films, against a bar of 2% and 22% for predicting no change", "least_change_taken_as_resolved": "4%"}, "mean coordination number": {"bar": "missed, with an error in a change of 13% (15% among films), against a bar of 10% and 69% for predicting no change", "least_change_taken_as_resolved": "17%"}}, "failed": {"Tauc gap, between like materials": "an error in a change of 29%, against a bar of 9% and 24% for predicting no change"}}, "atoms_in_the_cell": {"Sb": 14, "Se": 15, "Si": 10, "Te": 61}, "density_g_per_cm3": 5.257, "youngs_modulus_gpa": 18.268, "mean_coordination": 2.54, "mean_bond_length_angstrom": 2.705, "formation_energy_ev_per_atom": -0.023, "bulk_modulus_gpa": 16.454, "shear_modulus_gpa": 6.946, "failures": [], "structure_from_the_learned_potential": {"cubic_cell_side_angstrom": 14.963, "positions_angstrom": {"Sb": [[13.785, 10.165, 9.684], [10.68, 7.117, 9.283], [6.926, 10.615, 4.034], [0.094, 8.066, 1.414], [10.664, 1.054, 0.29], [3.6, 8.622, 10.947], [3.149, 0.33, 0.609], [11.012, 6.137, 2.427], [9.624, 12.196, 0.159], [14.45, 6.668, 4.883], [0.147, 5.805, 12.988], [1.415, 10.94, 13.801], [1.287, 9.682, 6.779], [9.522, 10.268, 7.098]], "Se": [[2.313, 13.716, 2.708], [1.673, 5.821, 8.043], [14.031, 6.487, 10.686], [1.599, 8.142, 4.375], [6.426, 6.882, 3.024], [9.656, 11.316, 4.708], [12.936, 12.775, 4.255], [1.669, 4.09, 11.388], [7.672, 10.576, 1.373], [9.041, 4.292, 1.986], [9.062, 7.464, 0.16], [11.52, 5.195, 4.841], [9.491, 8.104, 3.754], [13.131, 8.261, 3.263], [1.465, 10.403, 9.44]], "Si": [[4.765, 6.735, 1.454], [12.311, 12.9, 6.462], [12.823, 3.583, 3.882], [7.706, 5.961, 1.336], [13.246, 14.938, 3.668], [3.485, 4.455, 8.291], [0.389, 4.917, 9.725], [4.26, 12.606, 2.463], [5.526, 2.447, 6.03], [9.421, 9.122, 1.756]], "Te": [[10.94, 4.695, 12.869], [13.662, 14.784, 1.233], [8.577, 6.736, 11.26], [0.491, 10.833, 1.489], [13.26, 4.303, 1.504], [9.217, 3.022, 6.968], [12.74, 10.439, 6.866], [13.899, 14.291, 7.839], [7.44, 2.869, 11.824], [5.12, 1.712, 2.285], [0.091, 3.427, 5.099], [6.147, 13.309, 3.978], [10.661, 9.887, 10.101], [2.386, 12.186, 5.814], [0.787, 2.109, 1.011], [1.557, 14.241, 11.089], [13.274, 1.652, 10.84], [13.132, 12.878, 10.252], [13.121, 7.911, 14.15], [0.23, 0.6, 5.177], [9.792, 13.547, 6.537], [9.601, 13.661, 11.49], [11.496, 10.443, 1.384], [9.251, 0.787, 8.577], [9.121, 7.415, 7.009], [7.879, 1.355, 14.312], [6.637, 10.788, 7.243], [4.003, 10.175, 3.202], [3.771, 1.265, 4.683], [2.705, 2.03, 8.287], [11.585, 13.984, 13.442], [4.477, 9.14, 0.567], [7.02, 10.628, 11.948], [9.821, 9.417, 12.651], [2.754, 5.597, 2.436], [4.693, 12.753, 14.957], [10.1, 2.697, 11.055], [9.502, 14.198, 2.108], [13.672, 7.28, 7.464], [4.198, 11.324, 11.478], [7.699, 2.106, 4.854], [11.407, 1.55, 4.297], [4.554, 5.051, 10.54], [7.404, 13.746, 13.257], [5.52, 1.561, 8.451], [13.214, 3.014, 13.245], [2.385, 4.22, 0.063], [4.251, 14.777, 11.595], [13.689, 10.373, 12.909], [5.912, 8.168, 12.726], [0.742, 13.817, 13.658], [5.019, 4.912, 6.337], [3.731, 8.207, 6.506], [7.229, 4.914, 9.536], [4.192, 1.974, 13.257], [2.139, 7.77, 13.47], [5.988, 13.635, 8.041], [5.663, 8.534, 8.569], [14.104, 3.066, 8.535], [3.461, 12.499, 8.418], [5.877, 5.238, 14.698]]}}, "structure_relaxed_by_dft": {"cubic_cell_side_angstrom": 15.125, "positions_angstrom": {"Sb": [[13.887, 10.156, 9.839], [10.868, 7.245, 9.084], [7.092, 10.663, 4.063], [0.222, 8.315, 1.561], [10.748, 0.98, 0.367], [3.232, 8.828, 10.569], [3.258, 0.358, 0.705], [11.095, 6.124, 2.36], [9.581, 12.284, 0.158], [14.439, 6.747, 4.978], [0.286, 5.895, 13.26], [1.354, 11.332, 14.078], [1.414, 9.817, 6.808], [9.554, 10.414, 7.044]], "Se": [[2.412, 13.845, 2.892], [1.581, 5.957, 8.301], [14.105, 6.41, 10.979], [1.458, 8.263, 4.52], [6.601, 7.11, 2.899], [9.71, 11.334, 4.617], [13.093, 12.942, 4.372], [1.702, 4.11, 11.647], [7.707, 10.467, 1.348], [9.058, 4.367, 2.017], [9.358, 7.439, 0.112], [11.674, 5.189, 4.791], [9.787, 8.071, 3.634], [13.26, 8.284, 3.208], [1.512, 10.648, 9.662]], "Si": [[4.795, 6.723, 1.526], [12.532, 13.028, 6.605], [13.024, 3.56, 3.912], [7.814, 6.063, 1.239], [13.445, 15.105, 3.786], [3.373, 4.517, 8.464], [0.402, 4.946, 10.007], [4.283, 12.668, 2.495], [5.493, 2.562, 6.074], [9.577, 9.166, 1.655]], "Te": [[11.141, 4.69, 13.129], [13.9, 14.94, 1.351], [8.574, 7.018, 11.461], [0.358, 11.111, 1.587], [13.624, 4.217, 1.52], [9.307, 3.032, 7.186], [12.961, 10.563, 6.973], [14.134, 14.342, 8.062], [7.506, 3.082, 11.75], [5.331, 1.607, 2.284], [0.12, 3.452, 5.16], [6.294, 13.341, 3.895], [10.828, 9.982, 10.078], [2.417, 12.332, 5.85], [0.658, 2.194, 1.075], [1.621, 14.292, 11.197], [13.35, 1.591, 10.965], [13.287, 12.902, 10.392], [13.476, 8.09, 14.347], [0.231, 0.633, 5.319], [10.011, 13.769, 6.728], [9.708, 13.824, 11.693], [11.586, 10.569, 1.23], [9.62, 0.673, 8.651], [9.178, 7.539, 6.933], [8.066, 1.438, 14.376], [6.706, 11.084, 7.22], [4.062, 10.23, 3.247], [3.866, 1.281, 4.649], [2.516, 2.093, 8.481], [11.625, 13.98, 13.731], [3.894, 8.974, 0.688], [7.039, 10.736, 11.934], [10.121, 9.326, 12.637], [3.009, 5.358, 2.662], [4.533, 12.949, 15.111], [10.182, 3.067, 11.093], [9.581, 14.288, 2.157], [13.567, 7.191, 7.705], [4.269, 11.231, 11.685], [7.756, 2.231, 5.054], [11.56, 1.549, 4.306], [4.477, 5.117, 10.713], [7.516, 14.006, 13.404], [5.459, 1.711, 8.465], [13.356, 2.922, 13.342], [2.503, 4.252, 0.19], [4.295, 14.804, 11.727], [13.842, 10.549, 13.045], [6.36, 8.161, 12.761], [0.69, 14.115, 13.785], [4.832, 5.008, 6.443], [3.85, 8.285, 6.566], [7.1, 5.075, 9.693], [4.216, 1.829, 13.421], [2.204, 8.012, 13.193], [6.019, 14.031, 8.07], [5.731, 8.859, 8.552], [14.524, 2.975, 8.749], [3.498, 12.947, 8.402], [5.923, 5.336, 14.829]]}}, "run_times": ["melt and quench on a learned NEP in LAMMPS, and an anneal on PET-MAD-S 1.6, 6 runs (100 atoms): 993 to 1,283 s each on 4 vCPUs (AMD EPYC).", "r²SCAN+rVV10 relaxation in VASP, 6 runs (100 atoms): 545 to 3,151 s each on 16 vCPUs (AMD EPYC, Intel Xeon).", "a step, with no result, 4 runs: 89 to 181 s each on 16 vCPUs (AMD EPYC).", "r²SCAN+rVV10 elastic constants in VASP, 6 runs (100 atoms): 919 to 1,625 s each on 16 vCPUs (AMD EPYC, Intel Xeon).", "HSE06 levels in VASP, 4 runs (100 atoms): 198 to 321 s each on 16 vCPUs (AMD EPYC, Intel Xeon).", "r²SCAN optical spectrum in VASP, 4 runs (100 atoms): 484 to 863 s each on 16 vCPUs (AMD EPYC, Intel Xeon)."]}